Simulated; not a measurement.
{"formula": "YbMnSi2O7", "space_group": "C2", "property": "magnetic ground state among collinear orders", "method": {"name": "r²SCAN+U (U = 1.7 eV on Mn)", "program": "dft", "known_error": "On oxides and halides with a U in our tests, it told rightly whether a magnet has a net moment or is an antiferromagnet in 158 of 184, missed measured ordered moments by 0.3 μB on average, and gave an order to 10 of 11 that really have none."}, "notes": ["The moments are spins alone, and a site's is that within a sphere whose radius is about 0.4 of its atom's shortest bond.", "A label such as O3 counts that element's sites, in the structure's order.", "The values with spin–orbit coupling rest on a further run, with no atom moved and the spins started along c. All the others leave it out.", "Moments that are too large can reverse the polarisation's sign, as they do in iron.", "r²SCAN binds trivalent Yb too weakly, by about 0.6 eV for each Yb atom beyond its usual error, and divalent YbCl₂ by 0.4, in our tests against measurement. It also puts Yb's filled 4f levels too high, which narrows the gap of a compound of divalent Yb or closes it.", "The ground state's two gaps alone don't show whether spin–orbit coupling has inverted the bands."], "caution": "Some of these results are doubtful; see the notes after them.", "values": {"magnetic_order": "ferromagnetic", "kind_of_order_is_decided_in_this_method": false, "net_moment_μB_per_formula_unit": 4.99, "magnetisation_T": 0.46, "site_moments_μB": {"Yb": 0.94, "Mn": 3.36, "O3": 0.03}, "spin_polarisation_at_fermi_level_percent": -32, "with_spin_orbit": {"sizes_of_spin_moments_μB": {"Yb": 0.87, "Mn": 3.36}, "net_spin_moment_μB_per_formula_unit": 4.91}, "without_it_on_the_same_k_points": {"sizes_of_spin_moments_μB": {"Yb": 0.94, "Mn": 3.36}, "net_spin_moment_μB_per_formula_unit": 4.98}, "list_of_orders": [{"order": "spins opposed in all of the Mn–Mn pairs at 4.61 Å, all at 5.36 Å and half of the Mn–Yb pairs at 3.26 Å", "energy_meV_per_magnetic_atom": -7.8}, {"order": "spins opposed in all of the Mn–Mn pairs at 4.61 Å, all at 5.36 Å and none of the Mn–Yb pairs at 3.26 Å", "energy_meV_per_magnetic_atom": -6.2}, {"order": "Mn opposed to Yb (spins opposed in none of the Mn–Mn pairs at 4.61 Å, none at 5.36 Å and all of the Mn–Yb pairs at 3.26 Å)", "energy_meV_per_magnetic_atom": -1.5}, {"order": "parallel spins", "energy_meV_per_magnetic_atom": 0}]}, "structure": {"cell": {"a": 6.481, "b": 8.532, "c": 4.613, "beta": 99.16}, "sites": [["Yb", "2a", 0, 0, 0], ["Mn", "2a", 0, 0.6184, 0], ["Si", "4c", 0.2253, 0.2911, 0.4155], ["O", "2b", 0, 0.2344, 0.5], ["O", "4c", 0.1172, 0.8016, 0.2757], ["O", "4c", 0.2121, 0.4522, 0.2295], ["O", "4c", 0.2281, 0.6397, 0.7882]], "relaxed_in": "r²SCAN+U (U = 1.7 eV on Mn)", "starting_structure": "a calculated one from the Alexandria database"}, "ground_state": {"method": "r²SCAN+U", "program": "dft", "energy_above_hull_meV_per_atom": 52}, "notes_on_the_results": {"notes": ["By their coarse meshes of k-points, the list's energies can be several meV off.", "The polarisation is averaged over about 0.1 eV, and is negative since it favours the minority spin.", "The magnetic order is undecided, since the lowest states are too close to rank with confidence. One of them has opposed spins and no net moment, and the values are for another.", "This is the lowest state found from 12 collinear starts. The list's distances and energies, per Yb or Mn atom, are from rougher runs with fewer k-points, on the structure relaxed from parallel spins. With the two compared states relaxed and with the full k-points, the lowest of them no longer lies lower. The list leaves out further states, from −1.3 up.", "The electrons with a U may settle in several states, and this is the lowest that a search found in this cell.", "The ground state's Fermi level lies about 0.2 eV below a gap of about 1.0 eV, with 1 hole between them for every 11 atoms. It isn't a half-metal: the minority spin has a gap of 0.98 eV, but the bands that touch have opposite spins.", "The crystal comes out as a metal with its U, which suits insulators: a U favours moments, and an order of charges or orbitals that would open a gap can be missed."]}}